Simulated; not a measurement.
{"formula": "Ba3SrGa", "space_group": "P4_2/mnm", "property": "electric field gradients and quadrupole couplings", "method": {"name": "r²SCAN", "program": "dft", "known_error": "In our tests on 74 crystals, none a known magnet or with a U, 83 quadrupole couplings lay typically 10% from the measured ones, but small ones can be far off, and in four salts with nearly degenerate d orbitals Fe's Mössbauer splittings were mostly 1.6 to 3 times too large."}, "notes": ["The gradients are for atoms at rest. Vzz is the tensor's principal value of largest size. A coupling is the size of eQVzz/h, for the isotope's tabulated quadrupole moment Q (Stone, IAEA, INDC(NDS)-0833, 2021). A site's number counts its element's sites in the structure's order.", "The gradients are those of the magnetic state, whose order, uneven filling of the orbitals or slight distortion can give a site a gradient or an asymmetry that the structure's symmetry forbids. Where it makes a site's atoms differ, the largest is given. An NQR line leaves out the hyperfine field of that order, which would split it."], "caution": "The crystal's structure or ground state is in some doubt; see the notes after the results.", "values": {"sites": {"Ba1": {"Vzz_1e21_V_per_m2": 7.56, "asymmetry": 0.79, "isotope": "137Ba", "quadrupole_coupling_size_MHz": 43.2, "highest_NQR_line_MHz": 23.7}, "Ba2": {"Vzz_1e21_V_per_m2": null}, "Sr": {"Vzz_1e21_V_per_m2": 5.45, "asymmetry": 0.47, "isotope": "87Sr", "quadrupole_coupling_size_MHz": 40.2, "highest_NQR_line_MHz": 6.58}, "Ga": {"Vzz_1e21_V_per_m2": 5.94, "asymmetry": 0.14, "Vzz_axis": "at right angles to c", "isotope": "69Ga", "quadrupole_coupling_size_MHz": 24.6, "highest_NQR_line_MHz": 12.3}}}, "structure": {"cell": {"a": 13.673, "c": 5.416}, "sites": [["Ba", "4f", 0.1038, 0.1038, 0], ["Ba", "8i", 0.1844, 0.4869, 0], ["Sr", "4g", 0.1861, 0.8139, 0], ["Ga", "4f", 0.4328, 0.4328, 0]], "relaxed_in": "r²SCAN", "starting_structure": "a calculated one from the Alexandria database"}, "ground_state": {"method": "r²SCAN", "program": "dft", "energy_above_hull_meV_per_atom": 37, "magnetic_order": "antiferromagnetic"}, "notes_on_the_results": {"notes": ["In 10²¹ V/m², Vzz comes out as −4.84 (asymmetry 0.46) at Ba2. That isn't given as a value, since it changes much with the k-points.", "Among the atoms of Ga, Vzz lies along 2 different directions.", "At Ba1 and Sr, a coarser mesh of k-points may change the gradient by up to a quarter, or by 0.04 × 10²¹ V/m² where it is small.", "The remaining notes are on the crystal's structure and ground state.", "Only some starts reach its moments, and DFT often gives such a metal moments that the real one lacks, so this one's may not be real.", "In its magnetic order, a distortion shifts atoms by up to 0.03 Å, which is averaged out in the structure that is given."]}, "run_times": {"this_property": ["r²SCAN single point with electric field gradients (40 atoms, 54 k-points, spin-polarised): 16 min on 32 vCPUs (AMD EPYC).", "r²SCAN single point with electric field gradients (40 atoms, 36 k-points, spin-polarised): 13 min on 16 vCPUs (Intel Xeon).", "r²SCAN single point (40 atoms, 54 k-points, spin-polarised): 42 min on 32 vCPUs (Intel Xeon).", "Together these used 34 vCPU-hours."]}}